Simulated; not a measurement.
{"formula": "Ag3PS4", "space_group": "Pmn2_1", "property": "point defect", "of": {"defect": "Cl on S's site", "site": ["S", "4b", 0.2202, 0.6577, 0.5694]}, "method": {"name": "r²SCAN supercell at one k-point, searched from several starting structures in PBEsol, corrected for its size, and set against HSE06's band edges", "program": "VASP 6.6.1, with our DFT code for the band edges and the permittivity, and pydefect 0.10.1 for the correction", "known_error": "Twenty donors' levels were 0.15 eV from measured ones on average, but the seven deeper than 0.1 eV were 0.4 off and the worst 1.4; formation energies were 0.5 eV off for Schottky and Frenkel pairs, nearly all in halides, and a like calculation of neutral oxygen vacancies was 0.8 eV off."}, "notes": ["Only the nearest neighbours are listed, so longer bonds may be left out.", "The remaining notes are on the crystal's structure and ground state.", "r²SCAN puts Cu's and Ag's filled d levels too high, so such a compound's gap is typically 0.6 to 1.1 eV too narrow, and can close."], "caution": "Some of these results are doubtful; see the notes after them.", "values": {"host_band_gap_eV": 2.24, "stable_charges": [1, -1], "further_charges_may_be_stable": true, "transition_levels": [{"charges": "+1/-1", "above_valence_band_eV": 1.25, "below_conduction_band_eV": 0.99}], "formation_energy_with_fermi_level_at_valence_band_top_eV": {"+1": -0.03, "0": 1.23, "-1": 2.47}, "formation_energy_with_fermi_level_in_mid_gap_eV": 1.09, "growth_for_these_energies": {"favours_the_defect": "most", "chemical_potentials_from_elements_at_0_K_eV": {"Cl": -1.2, "S": -0.38}, "in_equilibrium_with": ["solid Ag₂PS₃ from the Materials Project", "solid Ag₅PS₄Cl₂ from the Materials Project"]}, "capture_of_a_carrier": {"charge_before": -1, "captures": "hole", "zero_phonon_line_eV": 1.25, "relaxation_energy_eV": 0.46, "mean_phonon_energy_meV": 29, "huang_rhys_factor": 15.8, "classical_barrier_to_nonradiative_capture_eV": 0.34, "emission_peak_if_radiative_eV": 0.79, "emission_width_at_300_K_eV": 0.38}}, "structure": {"cell": {"a": 7.64, "b": 6.902, "c": 6.518}, "sites": [["Ag", "2a", 0, 0.1469, 0], ["Ag", "4b", 0.2245, 0.3006, 0.4476], ["P", "2a", 0, 0.806, 0.4711], ["S", "2a", 0, 0.0776, 0.6022], ["S", "2a", 0, 0.8084, 0.157], ["S", "4b", 0.2202, 0.6577, 0.5694]], "relaxed_in": "r²SCAN", "starting_structure": "a measured one from the Crystallography Open Database"}, "ground_state": {"method": "r²SCAN", "program": "our DFT code", "energy_above_hull_meV_per_atom": 0, "magnetic_order": "none"}, "notes_on_the_results": {"notes": ["Charges from +1 to −1 were calculated, in a supercell of 48 atoms whose images lie 9.5 Å apart. There, at one mean-value k-point, away from Γ, VASP relaxed eleven defect structures with PBEsol, and then, with r²SCAN, the best at each charge that the defect held. A relaxation stops, often at its first step in the second functional, once it is predicted to gain under 4 meV more in the first or 8 meV in the second, and that gain is counted. One that runs out of steps may have up to 50 meV left. The size correction (after Kumagai and Oba) uses a static permittivity of 8.8 to 9.7 by axis. Of three sites it is on the one that is lowest at a charge of +1, by 0.03 and 0.07 eV in PBEsol. Its other charges were started only there, and on another site its levels may differ.", "Aligned by the mean electrostatic potential, HSE06's valence-band top lies 0.50 eV below r²SCAN's, and its conduction-band bottom 0.24 eV above r²SCAN's, whose gap is 1.51 eV with the supercell's settings. Unless it is said below, a deep level stays put while those edges move, so its depth changes by that edge's shift.", "The level (+1/−1) takes more than one electron at once, but there the charge 0 lies 0.00 eV higher, so near that a negative U isn't shown.", "At a charge of +1, it has 1 P at 2.09 Å, where S had 1 P at 2.07 Å and 3 Ag at 2.52 to 2.59 Å, and 2 Ag atoms have moved 0.6 to 0.8 Å away from the defect's site. At a charge of −1, it has 3 Ag at 2.55 to 2.74 Å, where S had 1 P at 2.07 Å and 3 Ag at 2.52 to 2.59 Å, and lies 1.2 Å off the site.", "At a charge of −1 the defect can capture a hole from the valence-band top, which frees 1.25 eV. The atoms then move, by 5.6 amu^½ Å in mass-weighted distance, and give 0.46 eV to phonons, so the emission peaks at 0.79 eV. Of that relaxation, 0.07 eV is the correction for the cell's size, mostly for the ions' polarisation beyond it. The motion and its forces are only those within the cell. By the forces that set off that motion, the phonons' mean energy is 29 meV, and so the Huang–Rhys factor is 16. That makes the band 0.27 eV wide at half its height in the cold, and 0.38 eV at 300 K. The two states' parabolas cross 0.34 eV up, which is the classical barrier to capture without light. Any error in HSE06's gap passes into these energies. This capture is at the level (0/−1), 1.25 eV above the valence-band top and 0.99 eV below the conduction-band bottom. That isn't among the levels above, since the state at a charge of 0 misses being stable by 0.00 eV where it comes nearest. In that state, with one unpaired electron and 34% of the atoms' spin on one P, it has 3 Ag at 2.59 to 2.75 Å and 1 P at 2.91 Å, where S had 1 P at 2.07 Å and 3 Ag at 2.52 to 2.59 Å, and lies 0.6 Å off the site. Stiff modes rule the phonons' mean energy, so the Huang–Rhys factor is a lower bound. In our tests in GaN, this method's emission peaks were 0.15 to 0.9 eV too low.", "At a charge of −1 at least one starting structure didn't settle, or rearranged the whole cell, and is left out.", "Cl₂ is taken as no richer than at 1000 K and 1 bar, and all else is at 0 K. With the Fermi level less than 0.03 eV above the valence-band top its energy is below zero, so it would form until it had pushed the Fermi level back."]}, "run_times": {"this_property": ["Our DFT code, r²SCAN single point (16 atoms, 36 k-points): 15 s on 4 vCPUs (AMD EPYC).", "Our DFT code, HSE06 single point (16 atoms, 36 k-points): 75 s on 16 vCPUs (AMD EPYC).", "Our DFT code, r²SCAN single point with band energies (16 atoms, 54 k-points, bands at 4 k-points): 18 s on 4 vCPUs (AMD EPYC).", "Our DFT code, r²SCAN DFPT Γ-point phonons, permittivity and Born charges with their ground state (16 atoms, 48 k-points, further k-points of its own for the field's response): 1.9 min on 16 vCPUs (AMD EPYC).", "pydefect, finite-size charge corrections, 11 runs: 2 s each on 4 vCPUs (Intel Xeon), summing to 22 s.", "Its runs, timed or not, include those on the perfect crystal, and any on an element, but not those behind its hull of competing phases."]}}